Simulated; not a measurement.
{"formula": "Sr2Mn3Bi2O2", "space_group": "I4/mmm", "property": "surface energy and work function", "of": {"face": "(1 1 0)", "terminations": ["Mn (out of Mn2O2), with Sr2MnBi2 at 1.51 Å beneath it as cut", "MnO2 (out of Mn2O2), with Sr2MnBi2 at 1.51 Å beneath it as cut"]}, "method": {"name": "r²SCAN on a slab", "program": "dft", "known_error": "In our r²SCAN tests on four faces of Fe and Ni, work functions were 0.25 to 1.0 eV too low, and Fe's mean surface energy matched measurement; other magnets' are untested."}, "notes": ["The slab was started in the crystal's magnetic order, and no other was tried at the face.", "The surface stress is rough: in our test on one face of a metal, it went from 0.8 to 1.9 N/m with the mesh and the thickness.", "The moments are sizes, for each element's outermost atoms, however deep those lie. Each is within a sphere whose radius is about 0.4 of its atom's shortest bond, so a change in that bond at the face changes the value by that alone.", "The cut shares one plane's atoms unevenly between the two sides, and a face that ends in a whole plane can have very different values.", "The slab's two sides differ, so its energy and stress are their means, and any pair of numbers is in the order of the terminations.", "The slab is bare and stoichiometric. A learned potential (PET-OMat) chose its cut and starting positions, from which r²SCAN relaxed it, with its middle held. A reconstruction may have been missed, and no other thickness was tried.", "The values leave out spin–orbit coupling.", "The remaining notes are on the crystal's structure and ground state.", "r²SCAN can give a metal moments that are too large, or that the real one lacks, and can choose the wrong order.", "r²SCAN's large moments on Mn made several metals' volumes over 5% too large in our tests."], "caution": "Some of these results are doubtful; see the notes after them.", "values": {"mean_surface_energy_J_per_m2": 1.05, "work_function_eV": [3.73, 3.41], "mean_tensile_surface_stress_averaged_over_directions_N_per_m": 1.1, "outer_atoms_move_out_from_slab_middle_A": [{"Mn": -0.56}, {"O": -0.62, "Mn": -0.71}], "moment_within_spheres_of_topmost_atoms_μB": [{"Mn": 4.01}, {"Mn": 4.39}], "their_moment_within_spheres_in_the_crystal_μB": [{"Mn": 4.13}, {"Mn": 4.13}]}, "structure": {"cell": {"a": 4.264, "c": 20.61}, "sites": [["Sr", "4e", 0, 0, 0.4226], ["Mn", "2a", 0, 0, 0], ["Mn", "4d", 0, 0.5, 0.25], ["Bi", "4e", 0, 0, 0.1623], ["O", "4c", 0, 0.5, 0]], "relaxed_in": "r²SCAN", "starting_structure": "a calculated one from the Materials Project", "slab": {"atoms": 72, "thickness_A": 12.1, "surface_cell": {"a": 6.03, "b": 20.61, "gamma": 90.0}}}, "ground_state": {"method": "r²SCAN", "program": "dft", "energy_above_hull_meV_per_atom": 4, "magnetic_order": "antiferromagnetic"}, "notes_on_the_results": {"notes": ["Relaxing forms new Mn–Mn bonds of 2.89 Å in place of severed ones.", "It moves Mn atoms by up to 1.8 Å, so the values are of a face that has rearranged, and may no longer end as it was cut.", "The cut breaks 6.4 Mn–Bi (2.79 to 2.80 Å), 6.4 Sr–Bi (3.49 Å), 6.4 Sr–O (2.66 to 2.67 Å), 3.2 Mn–Mn (3.02 Å) and 3.2 Mn–O (2.13 to 2.14 Å) bonds per nm², for the two new faces together.", "The remaining notes are on the crystal's structure and ground state.", "In its magnetic order, a distortion strains the crystal by up to 0.3%, which is averaged out in the structure that is given.", "The ground state's bands, in r²SCAN, touch or overlap only slightly, and that functional can close a real gap."]}, "run_times": {"this_property": ["The learned potential PET-OMat, first guess at the structure, which DFT may not use (18 atoms): 11 s on 4 vCPUs (Intel Xeon).", "The learned potential PET-OMat, screening and relaxations of candidate slabs, 5 runs: from 57 s (at most 96 atoms, 1 face) to 2.6 min (at most 96 atoms, 12 faces) on 16 vCPUs (AMD EPYC), summing to 8.3 min.", "r²SCAN relaxation in a fixed cell, 5 runs (spin-polarised, cell with vacuum): from 2.6 min (18 atoms, 81 k-points, 6 steps) to 17 min (72 atoms, 12 k-points, 10 steps) on 16 vCPUs, summing to 63 min.", "r²SCAN single point, 8 runs (spin-polarised): from 35 s (18 atoms, 594 k-points) to 19 min (72 atoms, 27 k-points, cell with vacuum) on 16 vCPUs, summing to 44 min.", "Together these used 31 vCPU-hours.", "These runs were for 5 cuts of its faces together."]}}